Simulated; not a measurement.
{"film": "amorphous In–W oxide (In:W = 5:1)", "defect": "one H in an oxygen vacancy", "series": "Single H atoms in oxygen vacancies in amorphous In–W oxide (In:W = 5:1), from site to site", "method": "Plane-wave PAW DFT in our DFT code, at the one k-point (¼, ¼, ¼) and at the film's own fixed lattice. r²SCAN found the structures, with the middle of a smooth cutoff at 330 eV in the searches and then at 540 eV. HSE06, DD-PBE0 and HISS are single points at those structures, at 510 eV. DD-PBE0 has 1/ε∞ = 0.258 of exact exchange, by the film's calculated ε∞, and HISS is a double range-separated hybrid. An even number of electrons was relaxed without spin, and then tested for a lower magnetic state in r²SCAN, but in the hybrids' single points only at saddles with a narrow gap, and where W has about a fifth or more of r²SCAN's highest filled level. \"HSE06, relaxed\" is no single point, but has each structure converged again in HSE06. At each charge DFT relaxed starting structures about the site, and for a full shell that stayed there a learned potential proposed more. The lowest form at the site was taken, which needn't be the lowest in the cell. Where hops were searched, it then settled, step by step, into any lower minimum that it reaches with its electrons kept, either over less than 0.2 eV or, if that minimum is no hop away, by a way no higher than its lowest hop. Values are for the settled form unless they say otherwise. No search was made for single electrons on one or two W ions, which r²SCAN may not hold. Only forms with the H on metal were searched, and a hydroxyl beside trapped electrons may lie lower, as one did by 1.1 eV in r²SCAN in a cell of amorphous SnO₂. Further electrons count as the defect's if a metal within 4.2 Å of the H has a good share of them, so their trap may be a new bond beside it. Some starts at −1 moved metals, an O or the H by 1 to 3 Å to make room for one, and how fast such a form arises is unknown. The learned potential followed up only the first round of those starts, and only where that gave a new or lower form. A formation energy has the Fermi level at the conduction edge, counts O from ½O₂ and H from ½H₂ at rest, and has Kumagai and Oba's correction for a charge's images. A level (q/q′) is the Fermi level at which those charges tie. Levels are counted from the same method's conduction edge in the perfect cell, with its atoms at rest, so a negative one is in the gap and a positive one in the band. That edge is at Γ, from a 2×2×2 mesh. Electrons that spread over more than a quarter of the atoms are the band's, and give no value. Atoms' shares and charges, lengths and harmonic wavenumbers are r²SCAN's. A free energy adds the ideal gas and three modes for each atom that comes or goes, and no other change in the film's vibrations or edges. To see whether the glass itself had relaxed, each full shell's form was undone, with any missing O put back in the best of up to 25 holes. A form one hop away wasn't, and may include such a gain. It's the end of one of the lowest few hops, and others may end lower. A metal counts as bonded to O and to H within 2.65 and 2.45 Å for In and 2.55 and 2.25 Å for W. A bond to O is broken or made if it passes that by 0.15 Å on both sides. Coordinates are in Å from the O, the vacant site, the H or the middle of two H.", "film's_making": "The film is modelled by 6 cubic and periodic cells of 165 atoms, with no surface and no hydrogen of their own. They're fully oxidised (In at +3, W at +6), so no cation dopes them, and they have no carriers. A learned potential cooled each from a melt, at 30 K/ps from 1,900 to 700 K, at no pressure. Its cations began mixed at random, and cells so small can't show whether they would separate. r²SCAN relaxed the cells to zero pressure, though a cube keeps a shear stress, mostly of 1 to 2 GPa, and aged them: it put a vacancy (neutral, and +2) or a proton at each O, or a hydride beside each metal atom, relaxed, undid that and relaxed again, and kept forms that were over 0.04 eV lower with no O–O or metal–metal bond. A wider search can still find lower ones. A sputtered or ALD film isn't made so, and its structure may differ.", "known_errors": "A random sample of defects was repeated, across some tens of amorphous oxides of In or Sn with various other cations. At the same structures, 34 r²SCAN levels differed in VASP by 0.03 eV, and 70 formation energies by 0.05 (root mean squares; 2 and 4% of the gap). From each method's conduction edge, 136 levels lay on average 0.53 eV higher in r²SCAN than in the RPA with G₀W₀'s edge, and 0.38 higher in HSE06 (20 and 14% of G₀W₀'s gap). DD-PBE0's and HISS's differed from the RPA's by 2 and 4% of it (root mean squares), though their gaps are 19 and 23% wider. None of those was a one-electron level, or that of a hydroxyl's own search. The following tests are of the same methods in amorphous In–Ga–Zn oxides, and not in this film. At 34 sites r²SCAN's search was repeated with twice the effort and another seed. Of their 60 forms, 49 kept their energy within 0.05 eV. Seven came out lower, by up to 0.4 eV (about 30% of r²SCAN's gap), and four higher, by up to 0.75. Forms in five compositions were relaxed again in cells eight times as large, in r²SCAN at the lower cutoff and with no new search. Some bare vacancies then gave their electrons to the band, and fell by 0.4 to 1.5 eV (30% of r²SCAN's gap or more), so the small cell can hold forms that a film wouldn't. They were all three neutral ones whose filled level lay within 0.3 eV of the conduction edge, three of 13 from there to 0.7, and seven of nine at +1 within 0.6, but none of 13 deeper forms. With electrons kept at the defect, 39 levels moved by 0.05 eV (root mean square; 4% of that gap), and 81 formation energies by 0.06, but 20 others, in which more than five atoms move over 0.5 Å, by 0.18 (15%). Those tests were made before starts that rearrange the film were added at −1. With about twice the starts, that form's energy then stayed within 0.05 eV at 11 of 16 sites, fell at two, by up to 0.7 eV (about half of r²SCAN's gap), and rose at three, by up to 0.5. In cells eight times as large, 20 forms with two electrons trapped beside one H were relaxed again too. Five of the nine whose filled level lay over r²SCAN's conduction edge or within 0.3 eV of it gave them to the band, but none of 11 deeper ones. With their electrons kept, their levels moved by 0.05 eV (root mean square; 3% of r²SCAN's gap).", "lab_check": "Nothing that this method gives for defects in this film has been checked against measurements. Against six measured amorphous oxides with Sn or Mg, HSE06's gaps were on average 31% too narrow, and HISS's and DD-PBE0's 12 and 15% off (root mean squares). What follows is of the same method in oxides of In, Ga and Zn alone. We found no measured thermodynamic level or formation energy of this defect in an amorphous film, so those and their trends with composition are unchecked. In crystalline ZnO, r²SCAN makes H on an O site a shallow donor, as is observed. Five of hydrogen's harmonic wavenumbers in crystalline ZnO and In₂O₃ were 5.3% from measured ones in r²SCAN (root mean square, with the stretches' anharmonicity taken out), which just misses our bar of 5%. This defect's two were 8% low and 5% high. HSE06's gap of amorphous InGaZnO₄ is 21% under measured ones, and DD-PBE0's and HISS's are 8 to 9% over.", "cell": {"atoms": "In50 W10 O105", "side_Å": 13.28, "film's_density_g/cm³": 6.73}, "site": "cell 2, site 163 (In3), an O that was chosen at random, apart from its cell's others", "that_O_in_the_perfect_film": {"its_metals_(and_how_many_O_each_has)": "In at 2.11 Å (5 O), In at 2.14 Å (6 O), In at 2.14 Å (5 O)", "Bader_charge_e": -1.28, "electron's_potential_energy_over_the_mean_at_O_eV": 0.53, "atoms_within_3.5_Å_xyz": "O 0.00 0.00 0.00; In -0.89 0.02 1.91; In -1.77 0.60 -1.05; In 1.17 1.77 -0.28; O -0.33 -0.63 -2.52; In 0.14 -2.36 -1.43; O -2.65 -0.45 0.79; O -1.33 2.13 1.29; O 0.87 -0.91 2.57; O 2.79 0.55 0.39; O -0.52 2.14 -1.86; In 2.30 -1.32 1.15; O 1.80 -2.72 -0.31; O 2.25 1.54 -2.14"}, "cell's_gap_eV": {"r²SCAN": 1.9, "HSE06": 2.92, "DD-PBE0": 3.71, "HISS": 3.85, "HSE06, relaxed": 2.99}, "calculated_static_permittivity_in_the_correction": 15.1, "charges": [{"charge": "+1", "starting_structures": "28", "hydrogen_is": "H on metal", "hydrogen": [{"nearest_O_Å": 2.556, "its_metals": "In at 1.96 Å (4 O), In at 2.03 Å (4 O), In at 2.25 Å (5 O)", "Bader_charge_e": -0.49}], "film's_change": {"furthest_move": "O by 0.32 Å"}, "atoms_within_3.5_Å_xyz": "H 0.00 0.00 0.00; In 1.19 1.50 -0.41; In -0.91 -0.25 1.79; In -1.88 0.27 -1.22; O -1.39 1.77 1.21; O -0.39 -1.05 -2.40; O 2.65 0.06 0.23; O -0.55 1.74 -1.93; O -2.54 -0.81 0.55; O 0.75 -1.37 2.26; In 2.32 -1.84 1.02; O 2.20 1.10 -2.25; In 0.09 -2.98 -1.62; O 1.26 3.15 0.77", "H's_wavenumbers_cm⁻¹": [1220, 868, 852], "formation_energy_eV": {"r²SCAN": 3.12, "HSE06": 3.06, "DD-PBE0": 3.42, "HISS": 3.6, "HSE06, relaxed": 3.12}, "of_which_the_images'_correction_in_r²SCAN_eV": 0.07, "a_lower_form_one_hop_away": {"hop": "from H on metal to a hydroxyl", "barrier_in_r²SCAN_eV": 1.13, "formation_energy_eV": {"r²SCAN": 2.68, "HSE06": 2.47, "DD-PBE0": 2.84, "HISS": 3.06}}, "to_add_for_a_free_energy_eV": {"for its O, against 0.2 bar of O₂": {"100 °C": -0.39}, "for its H, against 0.05 bar of H₂": {"100 °C": 0.3, "250 °C": 0.42}, "note": "Those two gases can't be in equilibrium together. In H₂, water sets a far lower potential for O, which wasn't calculated."}}, {"charge": "0", "starting_structures": "3, of which 3 gave electrons to the conduction band", "no_form": "r²SCAN found none here, and the hybrids weren't tried."}, {"charge": "−1", "starting_structures": "74, of which 47 gave electrons to the conduction band, 6 trapped their charge elsewhere in the film and 4 went to another place or bonding", "hydrogen_is": "H on metal", "hydrogen": [{"nearest_O_Å": 2.529, "its_metals": "In at 1.74 Å (4 O)", "Bader_charge_e": -0.39}], "trapped_electrons": {"of_the_highest_filled_level": "In with 4 O has 17% (and gains 0.52 e), In with 4 O has 13% (and gains 0.45 e)", "closest_of_those_metals": "In–In at 3.01 Å, against 3.48 in the perfect film"}, "from_the_chosen_site_Å": 1.92, "film's_change": {"furthest_move": "O by 0.87 Å", "move_over_0.5_Å": "1 O", "bonds_broken": "1 In–O", "bonds_made": "1 In–O and 1 W–O"}, "atoms_within_3.5_Å_xyz": "H 0.00 0.00 0.00; In 0.81 -0.50 -1.46; O -1.67 -1.89 -0.20; O -2.04 1.47 0.60; In -0.18 2.03 1.64; O -0.91 -0.78 2.39; O 0.20 1.34 -2.44; O 2.64 -0.84 -0.51; O 1.38 0.87 2.39; In -2.89 -0.26 -0.59; In 2.91 0.38 1.13; In -1.36 2.60 -1.14; O -0.63 -1.36 -2.86", "H's_wavenumbers_cm⁻¹": [1732, 579, 562], "trapped_electrons'_Kohn–Sham_level_eV": {"r²SCAN": -0.26, "HSE06": -0.7, "DD-PBE0": -1.41, "HISS": -1.04, "HSE06, relaxed": -0.94}, "formation_energy_eV": {"r²SCAN": 4.55, "HSE06": 4.1, "DD-PBE0": 3.78, "HISS": 4.16, "HSE06, relaxed": 4.06}, "of_which_the_images'_correction_in_r²SCAN_eV": 0.09, "to_add_for_a_free_energy_eV": {"for its O, against 0.2 bar of O₂": {"100 °C": -0.39}, "for its H, against 0.05 bar of H₂": {"100 °C": 0.29}, "note": "Those two gases can't be in equilibrium together. In H₂, water sets a far lower potential for O, which wasn't calculated."}}], "level_(+1/−1)_from_the_conduction_edge_eV": {"r²SCAN": 0.71, "HSE06": 0.52, "DD-PBE0": 0.18, "HISS": 0.28, "HSE06, relaxed": 0.47}, "that_level_with_the_lower_forms_one_hop_away_eV": {"r²SCAN": 0.93, "HSE06": 0.82, "DD-PBE0": 0.47, "HISS": 0.55}, "stable_charge_at_the_conduction_edge,_before_any_hop": {"r²SCAN": "+1", "HSE06": "+1", "DD-PBE0": "+1", "HISS": "+1", "HSE06, relaxed": "+1"}, "those_methods_agree_on_it": true, "formation_energy_of_this_site's_vacancy_with_no_H,_before_any_settling_elsewhere,_by_charge_eV": {"+2": {"r²SCAN": 3.29, "HSE06": 3.47, "DD-PBE0": 4.2, "HISS": 4.46, "HSE06, relaxed": 3.56}, "0": {"r²SCAN": 3.28, "HSE06": 2.94, "DD-PBE0": 2.99, "HISS": 3.33, "HSE06, relaxed": 2.94}}, "repeats": [{"method": "Exact exchange with RPA correlation in our DFT code, on r²SCAN's orbitals, with a screening cutoff of 200 eV and at the same k-point and structures. The program warns of so coarse a mesh, but in one InGaZnO₄ cell a 2×2×2 one moved a level and two barriers by under 0.01 eV (about 1% of a barrier). The gap and the edge are G₀W₀'s, on r²SCAN, with a 2×2×2 mesh and a screening cutoff of 100 eV, and the images' correction is r²SCAN's.", "cell's_gap_eV": 3.18, "level_(+1/−1)_from_the_conduction_edge_eV": 0.18}], "notes": ["At charge −1, in r²SCAN, the highest filled level lies over the conduction edge or within 0.3 eV of it, so in a larger cell the band may take its electrons.", "At charge −1, a start whose charge was trapped further off, and so doesn't count as this defect's, lay 0.6 eV lower in the search.", "At charge −1, a start in which the vacancy or its H went to another place or bonding lay 0.2 eV lower in the search."], "note_on_the_runs": "A run of rough relaxations has up to four, with the time of all and the steps of the longest.", "run_times": ["rough r²SCAN relaxations of a search, in our DFT code, 34 runs (165 atoms): 89 to 1,834 s each on 4 vCPUs (AMD EPYC, Intel Xeon).", "relaxations with a learned potential, and not DFT, 2 runs (165 atoms): 7 to 9 s each on one shared H100.", "r²SCAN relaxation and single point, in our DFT code, 3 runs (165 atoms): 384 to 868 s each on 8 vCPUs (AMD EPYC, Intel Xeon).", "single points in HSE06, DD-PBE0, HISS, with the search for lower states, in our DFT code, 3 runs (165 atoms): 44 to 58 s each on one H100.", "HSE06 relaxation and single point, in our DFT code, 3 runs (165 atoms): 25 to 26 s each on one H100.", "r²SCAN force constants by finite differences, in our DFT code, 3 runs (165 atoms): 442 to 637 s each on 8 vCPUs (Intel Xeon).", "the molecule O₂ in each method, in our DFT code (2 atoms): 322 s on 8 vCPUs (Intel Xeon).", "the molecule H₂ in each method, in our DFT code (2 atoms): 44 s on one H200.", "single point with r²SCAN, then GW, in our DFT code (165 atoms): 42 s on one H100.", "single point with r²SCAN, then the RPA, in our DFT code, 2 runs (165 atoms): 336 to 341 s each on one H100.", "single points in r²SCAN, HSE06, DD-PBE0, HISS, with the search for lower states, in our DFT code (165 atoms): 144 s on one H100.", "single points in HSE06, with the search for lower states, in our DFT code (165 atoms): 43 s on one H100."]}